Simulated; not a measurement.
{"material": "amorphous SiO₂/largely crystalline HfO₂ with an oxide layer of 75% Po and 25% In", "family": "dipole layers between amorphous silica and largely crystalline hafnia", "design": {"dopant": "Po", "codopant": "In", "share": 25}, "added_cations_1e14_per_cm2": {"In": 1.81, "Po": 5.44}, "method": "Learned potentials made this structure. NEP89 quenched the two films, and PET-MAD relaxed them, and then, with every mass set to 25 u, melted the middle of the stack at 5000 K, held it at 3200 K for 4.5 ps, cooled it to 1400 K in 9 ps and then to 100 K, and relaxed it. r²SCAN at 500 eV (PAW, Γ point, dipole correction) then relaxed it for up to 12 steps, towards 0.12 eV/Å. Atoms tagged 0 stayed where the potentials put them, and those tagged 2 moved as one body. The undoped stacks' and crystalline oxides' values were calculated beforehand in the DFT code, with the same PAW files. A threshold shift is the vacuum step of a blank, which is the same stack with a layer of HfO₂, less this stack's.", "check_against_measurements": "This method missed its check: for six elements, differences between mean shifts were 0.32 V off, where 0.25 was allowed and predicting no change gives 0.44. That supports a large change's direction, and not its size. The other quantities are unchecked. No measured shift was compared for In. No measured shift was compared for Po.", "limits": "There is no silicon channel, gate metal or fixed charge, and the layer was put at the interface by hand. The potentials have no explicit long-range electrostatics. PET-MAD's energies favour large dipoles more than r²SCAN's do, so it probably exaggerates differences between layers. The slab's free faces can set its gap. The melt's height is fixed by an assumed volume for each oxide, which the added thickness mostly repeats.", "note": "This is one small glass. Its step scatters from glass to glass by 0.6 to 1.2 V, depending on the layer, so only the mean of many is a prediction. A state's shares are as the DFT code divides it among the atoms, and another division would give other shares.", "zero_of_the_shifts": "The blank only adds HfO₂ to HfO₂, which should shift nothing, yet its vacuum step lies 0.26 ± 0.05 V from that of the stack with no layer, for an unknown cause. So the zero of these shifts is unsure by about that much, and those from the blank were mostly more negative than the measured ones.", "threshold_shift_of_all_cells_V": {"mean": -0.716, "standard_error": 0.068, "cells": 125, "mean_from_the_stack_with_no_layer": -0.455}, "r2SCAN": {"vacuum_step_hafnia_less_silica_eV": 0.287, "slab_gap_eV": 2.829, "highest_filled_state_shares": {"O": 0.95, "Si": 0.0, "Hf": 0.04, "Po": 0.0, "In": 0.01}, "lowest_empty_state_shares": {"O": 0.47, "Si": 0.02, "Hf": 0.04, "Po": 0.47, "In": 0.0}, "threshold_shift_V": -1.683, "largest_force_left_eV_per_angstrom": 0.341, "dopants": {"In": {"effective_coordination_number": 4.34, "oxygen_bond_angstrom": 2.077, "share_of_its_oxygens_on_Si": 0.0, "share_of_its_oxygens_on_Hf": 0.89}, "Po": {"effective_coordination_number": 3.49, "oxygen_bond_angstrom": 2.064, "share_of_its_oxygens_on_Si": 0.09, "share_of_its_oxygens_on_Hf": 0.91}}, "Si_O_Si_bridges": 45, "oxygens_on_one_Si": 6, "O_O_bonds": 0}, "structure_from_the_learned_potentials": {"cell_angstrom": [10.5, 10.5, 29.0], "elements": "O O Si O Si O O O O O Si Si O O O O O O O Si O O Si O O O O O Si O O O O Si O Si O Si O O Si O O O Si O O O Si O Si Si Si Si Si O O O O O O O O O Si Si Si Si O Si O Si O O O Hf O O O O O O O Hf Hf O O O O O Hf Hf O O O O O O Hf Hf O O Hf O Hf O O Hf Hf O Hf Hf O O Hf O Hf O O Hf O O O O O O Hf O Hf O O Hf O O O Hf O Hf Hf O O Hf Hf O O O Po O Po O O O Po O Po Po O O O Po O O In In O O O", "tags": "11101100100001111100010011001010101110101001101101000000001100000111111121221212111222211121221111211111122112211222122221212222112211121122211211111111111111111111111", "positions_angstrom": [[9.631, 2.655, 14.171], [10.267, 3.951, 9.135], [1.903, 0.592, 9.271], [2.556, 7.418, 8.508], [10.354, 2.743, 10.236], [1.609, 5.032, 12.558], [2.048, 0.667, 7.681], [3.734, 3.728, 5.747], [1.619, 9.544, 9.669], [0.396, 8.59, 7.463], [4.088, 7.032, 8.158], [5.14, 9.681, 6.628], [4.251, 5.845, 7.07], [2.174, 1.532, 12.689], [6.482, 10.134, 12.337], [6.964, 7.254, 19.8], [0.03, 7.549, 9.755], [0.378, 3.124, 11.656], [7.866, 5.01, 7.358], [4.957, 4.532, 6.432], [5.914, 10.472, 7.83], [8.252, 10.48, 9.077], [1.022, 4.642, 8.321], [4.654, 8.32, 7.368], [6.517, 1.451, 10.372], [6.207, 9.016, 9.916], [7.579, 8.41, 7.659], [7.849, 2.363, 8.098], [8.186, 3.119, 13.618], [9.134, 9.117, 5.586], [7.253, 1.901, 13.025], [1.551, 3.405, 7.409], [7.284, 4.217, 9.736], [1.189, 8.236, 8.811], [8.3, 8.524, 11.337], [9.547, 7.47, 11.053], [5.597, 7.768, 11.946], [7.139, 3.821, 8.178], [3.282, 3.495, 11.216], [9.204, 5.132, 5.215], [2.467, 4.914, 11.208], [6.347, 9.361, 5.553], [3.873, 10.435, 5.955], [1.96, 5.078, 9.616], [6.703, 8.828, 11.428], [7.524, 7.031, 5.472], [6.133, 5.398, 11.574], [0.642, 1.491, 9.605], [2.306, 0.413, 6.097], [3.155, 1.065, 10.177], [7.704, 5.474, 5.81], [7.001, 9.549, 8.653], [0.225, 5.644, 5.603], [2.143, 3.384, 5.867], [7.676, 8.526, 6.034], [5.615, 3.677, 7.649], [6.231, 4.824, 5.403], [2.024, 1.841, 5.364], [4.991, 6.671, 9.456], [8.9, 2.116, 10.516], [0.423, 7.21, 5.147], [0.58, 5.734, 7.197], [1.295, 9.807, 5.432], [1.266, 4.502, 5.038], [0.193, 8.676, 5.872], [5.048, 6.498, 11.074], [7.633, 4.948, 11.122], [7.875, 1.499, 9.474], [8.742, 6.09, 10.888], [6.263, 1.204, 11.952], [4.752, 1.659, 12.193], [3.272, 1.905, 11.571], [9.158, 6.912, 22.127], [2.175, 9.857, 18.91], [7.408, 9.665, 23.9], [5.66, 8.376, 23.521], [6.992, 0.519, 20.045], [2.162, 4.392, 21.937], [5.884, 3.287, 18.79], [3.912, 1.982, 23.959], [7.625, 5.057, 20.14], [4.009, 5.541, 20.152], [8.105, 7.218, 15.805], [9.164, 3.133, 23.525], [0.409, 0.548, 22.426], [5.666, 4.384, 21.94], [0.414, 1.982, 23.954], [5.722, 8.98, 15.433], [5.013, 3.31, 15.944], [9.782, 4.358, 17.758], [9.158, 8.377, 23.519], [10.31, 3.014, 16.393], [3.905, 9.666, 23.895], [7.409, 7.224, 23.947], [3.807, 1.118, 20.37], [4.606, 0.782, 14.728], [4.97, 7.157, 18.009], [2.998, 10.262, 16.39], [7.41, 5.793, 22.421], [9.544, 8.303, 16.338], [0.436, 1.588, 17.817], [1.454, 3.379, 19.567], [3.516, 8.626, 17.825], [0.331, 0.474, 20.239], [2.193, 5.223, 19.369], [3.907, 7.226, 23.947], [3.91, 4.422, 23.893], [5.288, 1.378, 19.081], [1.154, 3.239, 13.513], [0.405, 9.668, 23.891], [3.908, 5.795, 22.421], [3.759, 9.426, 14.812], [2.218, 7.35, 18.866], [7.414, 1.98, 23.962], [3.91, 0.548, 22.433], [0.411, 4.423, 23.888], [5.9, 5.641, 19.251], [5.664, 9.635, 21.942], [2.16, 6.915, 22.123], [5.664, 3.13, 23.527], [2.162, 1.662, 22.139], [8.093, 9.781, 16.883], [5.659, 6.909, 22.13], [2.287, 9.055, 13.503], [2.157, 9.638, 21.937], [9.162, 4.387, 21.937], [2.163, 3.134, 23.523], [5.663, 1.659, 22.145], [3.348, 1.855, 15.956], [8.85, 2.527, 19.666], [9.16, 1.663, 22.141], [7.411, 0.545, 22.434], [0.657, 7.181, 16.173], [10.029, 8.797, 18.313], [6.044, 1.261, 17.104], [2.159, 8.378, 23.516], [2.376, 5.017, 17.358], [6.79, 3.35, 16.968], [0.409, 5.797, 22.415], [7.414, 4.421, 23.895], [9.154, 9.638, 21.94], [9.405, 4.406, 19.719], [2.018, 1.511, 19.406], [0.41, 7.227, 23.943], [3.101, 3.563, 14.417], [6.687, 5.275, 17.38], [6.881, 0.199, 15.57], [4.989, 5.973, 14.728], [0.476, 9.676, 13.004], [8.22, 4.144, 12.374], [0.408, 5.801, 20.232], [9.992, 9.499, 14.722], [5.076, 4.118, 14.043], [0.007, 7.768, 12.339], [0.859, 8.63, 19.848], [9.191, 0.833, 18.712], [3.573, 6.091, 11.494], [8.487, 2.125, 16.778], [4.928, 9.83, 18.609], [2.072, 5.915, 15.566], [7.324, 3.75, 14.853], [1.426, 2.064, 15.409], [6.31, 9.053, 19.942], [6.124, 6.969, 16.219], [0.546, 4.516, 15.129], [3.426, 7.804, 15.962], [3.438, 1.911, 17.964]]}, "structure_after_r2SCAN": {"cell_angstrom": [10.5, 10.5, 29.0], "elements": "O O Si O Si O O O O O Si Si O O O O O O O Si O O Si O O O O O Si O O O O Si O Si O Si O O Si O O O Si O O O Si O Si Si Si Si Si O O O O O O O O O Si Si Si Si O Si O Si O O O Hf O O O O O O O Hf Hf O O O O O Hf Hf O O O O O O Hf Hf O O Hf O Hf O O Hf Hf O Hf Hf O O Hf O Hf O O Hf O O O O O O Hf O Hf O O Hf O O O Hf O Hf Hf O O Hf Hf O O O Po O Po O O O Po O Po Po O O O Po O O In In O O O", "tags": "11101100100001111100010011001010101110101001101101000000001100000111111121221212111222211121221111211111122112211222122221212222112211121122211211111111111111111111111", "positions_angstrom": [[9.613, 2.513, 13.982], [10.241, 3.938, 9.073], [1.948, 0.588, 9.269], [2.556, 7.418, 8.508], [10.377, 2.773, 10.211], [1.71, 5.014, 12.622], [2.048, 0.667, 7.681], [3.734, 3.728, 5.747], [1.609, 9.552, 9.665], [0.396, 8.59, 7.463], [4.088, 7.032, 8.158], [5.14, 9.681, 6.628], [4.251, 5.845, 7.07], [2.147, 1.539, 12.519], [6.438, 10.125, 12.318], [6.846, 7.075, 19.701], [0.018, 7.552, 9.744], [0.38, 3.294, 11.59], [7.866, 5.01, 7.358], [4.957, 4.532, 6.432], [5.914, 10.472, 7.83], [8.264, 10.47, 9.06], [1.022, 4.642, 8.321], [4.654, 8.32, 7.368], [6.548, 1.44, 10.358], [6.206, 9.013, 9.907], [7.579, 8.41, 7.659], [7.849, 2.363, 8.098], [8.165, 3.1, 13.564], [9.134, 9.117, 5.586], [7.203, 1.889, 13.015], [1.551, 3.405, 7.409], [7.293, 4.2, 9.729], [1.189, 8.236, 8.811], [8.303, 8.556, 11.327], [9.527, 7.472, 11.036], [5.614, 7.739, 11.921], [7.139, 3.821, 8.178], [3.288, 3.511, 11.102], [9.204, 5.132, 5.215], [2.459, 4.918, 11.201], [6.347, 9.361, 5.553], [3.873, 10.435, 5.955], [1.913, 5.107, 9.621], [6.7, 8.821, 11.418], [7.524, 7.031, 5.472], [6.099, 5.358, 11.541], [0.747, 1.544, 9.655], [2.306, 0.413, 6.097], [3.256, 1.036, 10.1], [7.704, 5.474, 5.81], [7.001, 9.549, 8.653], [0.225, 5.644, 5.603], [2.143, 3.384, 5.867], [7.676, 8.526, 6.034], [5.615, 3.677, 7.649], [6.231, 4.824, 5.403], [2.024, 1.841, 5.364], [5.017, 6.666, 9.433], [8.959, 2.069, 10.499], [0.423, 7.21, 5.147], [0.58, 5.734, 7.197], [1.295, 9.807, 5.432], [1.266, 4.502, 5.038], [0.193, 8.676, 5.872], [5.039, 6.481, 11.051], [7.612, 4.949, 11.105], [7.904, 1.491, 9.466], [8.687, 6.117, 10.86], [6.243, 1.192, 11.926], [4.757, 1.717, 12.135], [3.296, 1.924, 11.469], [8.948, 6.808, 21.887], [1.933, 9.71, 18.751], [7.198, 9.56, 23.661], [5.451, 8.271, 23.281], [6.877, 0.326, 19.866], [1.952, 4.288, 21.698], [5.749, 3.202, 18.657], [3.702, 1.878, 23.72], [7.488, 4.863, 19.85], [3.812, 5.393, 19.977], [7.99, 7.113, 15.59], [8.954, 3.029, 23.286], [0.2, 0.444, 22.187], [5.456, 4.279, 21.701], [0.204, 1.878, 23.714], [5.605, 8.862, 15.346], [5.096, 3.157, 15.878], [9.117, 3.975, 17.412], [8.949, 8.272, 23.28], [10.135, 2.679, 16.167], [3.695, 9.562, 23.655], [7.199, 7.12, 23.708], [3.575, 1.024, 20.15], [4.515, 0.694, 14.584], [4.825, 7.1, 17.909], [2.976, 10.193, 16.311], [7.2, 5.689, 22.181], [9.423, 8.147, 16.226], [0.2, 1.322, 17.61], [1.003, 3.228, 19.343], [3.348, 8.528, 17.719], [0.128, 0.379, 20.056], [1.985, 5.043, 19.275], [3.697, 7.122, 23.707], [3.7, 4.317, 23.653], [5.148, 1.315, 18.976], [1.156, 3.176, 13.446], [0.196, 9.563, 23.652], [3.698, 5.691, 22.181], [3.704, 9.337, 14.733], [2.083, 7.192, 18.786], [7.204, 1.876, 23.722], [3.701, 0.444, 22.193], [0.202, 4.318, 23.649], [5.717, 5.488, 19.084], [5.454, 9.53, 21.703], [1.951, 6.81, 21.883], [5.454, 3.026, 23.288], [1.953, 1.558, 21.899], [7.931, 9.57, 16.839], [5.45, 6.804, 21.891], [2.242, 9.052, 13.362], [1.948, 9.534, 21.697], [8.952, 4.283, 21.698], [1.953, 3.03, 23.283], [5.453, 1.555, 21.906], [3.315, 1.779, 15.818], [8.468, 2.321, 19.273], [8.951, 1.558, 21.902], [7.202, 0.441, 22.194], [0.488, 6.956, 16.113], [9.859, 8.584, 18.214], [6.022, 1.156, 17.071], [1.949, 8.274, 23.277], [2.234, 4.854, 17.3], [6.96, 3.269, 16.988], [0.199, 5.693, 22.176], [7.205, 4.316, 23.656], [8.944, 9.533, 21.701], [9.227, 4.15, 19.488], [1.805, 1.377, 19.15], [0.2, 7.122, 23.703], [3.095, 3.469, 14.385], [6.498, 5.195, 17.228], [6.817, 0.116, 15.535], [4.833, 5.89, 14.685], [0.419, 9.636, 12.976], [8.216, 4.12, 12.32], [0.156, 5.692, 19.953], [9.979, 9.419, 14.7], [5.088, 4.042, 14.077], [-0.02, 7.735, 12.329], [0.713, 8.417, 19.716], [8.982, 0.51, 18.655], [3.546, 6.124, 11.433], [8.353, 1.743, 16.301], [4.742, 9.76, 18.497], [1.968, 5.771, 15.526], [7.368, 3.778, 14.798], [1.367, 1.866, 15.227], [6.108, 8.859, 19.747], [6.027, 6.899, 16.116], [0.484, 4.318, 15.097], [3.162, 7.716, 15.87], [3.286, 1.883, 17.822]]}, "run_times": ["melt and quench of 2 cells with the learned potential PET-MAD, 64 runs (167 atoms): 2,156 to 4,934 s each on 4 vCPUs (AMD EPYC, Intel Xeon).", "r²SCAN relaxation, 125 runs (167 atoms): 555 to 2,486 s each on 16 vCPUs (AMD EPYC, Intel Xeon).", "HSE06 single point, 4 runs (167 atoms): 668 to 1,699 s each on 16 vCPUs (AMD EPYC, Intel Xeon)."]}